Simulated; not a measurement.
{"formula": "NaCdIrCl6", "space_group": "P-31c", "property": "Bader charges", "method": {"name": "r²SCAN+rVV10, with Bader's analysis of the density", "program": "our DFT code", "known_error": "In our tests on over 100 crystals, our DFT code's and VASP's mean charges of an element differed by 0.01 e in the median, and by about 0.3 e at most, in perchlorates, where our DFT code's match a calculation with all the electrons."}, "notes": ["A Bader charge is not an oxidation state: in a salt it's usually smaller, and in an alloy it also counts how the atoms share the space.", "Our own script averages the atoms' charges, and gives any maximum of the density on a bond between two like atoms of a non-metal or metalloid to those atoms.", "The values leave out spin–orbit coupling.", "The remaining notes are on the crystal's structure and ground state.", "In our tests on compounds of Rh, Ir, Pd, Pt or Au with oxygen or a halogen, the gap in r²SCAN+rVV10 was typically 30 to 50% narrower than HSE06's, which may itself be too wide."], "values": {"mean_charges_e": {"Na": 0.89, "Cd": 1.21, "Ir": 1.07, "Cl": -0.53}, "mean_basin_volumes_Å3": {"Na": 9.4, "Cd": 16.1, "Ir": 14.8, "Cl": 28.4}}, "structure": {"cell": {"a": 6.458, "c": 11.666}, "sites": [["Na", "2b", 0, 0, 0], ["Cd", "2c", "1/3", "2/3", 0.25], ["Ir", "2d", "2/3", "1/3", 0.25], ["Cl", "12i", 0.0324, 0.3738, 0.6333]], "relaxed_in": "r²SCAN+rVV10", "starting_structure": "a calculated one from the Alexandria database"}, "ground_state": {"method": "r²SCAN+rVV10", "program": "our DFT code", "energy_above_hull_meV_per_atom": 13, "magnetic_order": "none"}, "run_times": {"this_property": ["Our DFT code, r²SCAN+rVV10 single point with Bader charges (18 atoms, 144 k-points): 16 s on 16 vCPUs (Intel Xeon)."]}}